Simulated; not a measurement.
{"formula": "Y5Co2O12", "space_group": "P1", "property": "a calculation that gave no result", "of": {"calculation": "the phonons' Boltzmann equation", "settings": {"functional": "r2SCAN+U", "temperature": 300, "grain": 100}}, "method": {"name": "the phonons' Boltzmann equation, for the crystal as relaxed in r²SCAN+U (U = 2.3 eV on Co)", "program": "dft"}, "notes": ["The remaining notes are on the crystal's structure and ground state.", "In our tests on oxides, the gap in r²SCAN with a U missed measured ones by 0.5 eV on average, and was about as often too wide as too narrow.", "r²SCAN+U can choose the wrong magnetic order, or give one to a crystal that really has none.", "With a U, an order of the d orbitals can distort a crystal far more than it really does."], "caution": "Some of these results are doubtful; see the notes after them.", "structure": {"cell": {"a": 5.716, "b": 6.695, "c": 7.147, "alpha": 105.46, "beta": 90.1, "gamma": 115.22}, "sites": [["Y", "1a", 0, 0, 0], ["Y", "1a", 0.0016, 0.9947, 0.4781], ["Y", "1a", 0.3071, 0.6119, 0.1426], ["Y", "1a", 0.6125, 0.2241, 0.2872], ["Y", "1a", 0.617, 0.227, 0.809], ["Co", "1a", 0.0725, 0.611, 0.6441], ["Co", "1a", 0.5601, 0.6114, 0.6429], ["O", "1a", 0.2084, 0.9223, 0.7202], ["O", "1a", 0.2103, 0.9157, 0.2185], ["O", "1a", 0.3107, 0.6131, 0.8162], ["O", "1a", 0.3143, 0.6094, 0.4739], ["O", "1a", 0.404, 0.3051, 0.065], ["O", "1a", 0.4091, 0.2916, 0.566], ["O", "1a", 0.7107, 0.918, 0.2212], ["O", "1a", 0.7282, 0.9311, 0.7217], ["O", "1a", 0.8115, 0.6118, 0.8172], ["O", "1a", 0.8155, 0.611, 0.4668], ["O", "1a", 0.8972, 0.3001, 0.5657], ["O", "1a", 0.9067, 0.308, 0.0683]], "relaxed_in": "r²SCAN+U (U = 2.3 eV on Co)", "starting_structure": "a guess, made by putting other elements into another crystal's structure, and relaxing or resizing it with learned potentials"}, "ground_state": {"method": "r²SCAN+U", "program": "dft", "energy_above_hull_meV_per_atom": 17, "magnetic_order": "antiferromagnetic"}, "notes_on_the_results": {"notes": ["Those differ slightly, which adds to the error of any difference between the runs, and can by itself fail a check.", "It was stopped before it finished.", "The remaining notes are on the crystal's structure and ground state.", "The crystal's structure is within 0.1 Å of space group C2.", "The crystal's relaxation began in space group C2/m with 19 atoms in the primitive cell, and didn't keep that symmetry."]}, "run_times": {"this_calculation": ["Drawing of randomly displaced supercells: 10 s on 4 vCPUs (Intel Xeon).", "PBEsol+U single point, 7 runs (38 atoms, spin-polarised): from 33 s (24 k-points) to 1.9 min (96 k-points) on 16 vCPUs (AMD EPYC), summing to 5.9 min.", "PBEsol+U search for the lowest filling of the orbitals (38 atoms, 8 k-points, spin-polarised, light settings): 3.4 min on 16 vCPUs (AMD EPYC).", "PBEsol+U relaxation, 2 runs (38 atoms, spin-polarised): 1.8 min (96 k-points, 2 steps) and 3.1 min (48 k-points, 10 steps) on 16 vCPUs (AMD EPYC).", "r²SCAN+U single point, 114 runs (spin-polarised): from 70 s (114 atoms, 4 k-points) to 18 min (190 atoms, 6 k-points) on 16 vCPUs, summing to 10 h.", "r²SCAN+U single point, 2 runs (190 atoms, 2×2×2 k-mesh, spin-polarised): 5.2 to 14 min each on 32 vCPUs (AMD EPYC).", "r²SCAN+U single point, with its SCF unconverged, 26 runs (spin-polarised): from 10 min (114 atoms, 4 k-points) to 2.7 h (190 atoms, 4 k-points) on 16 vCPUs, summing to 23 h.", "r²SCAN+U single point, with its SCF unconverged, 4 runs (spin-polarised): from 21 min (152 atoms, 2×2×2 k-mesh) to 67 min (190 atoms, 9 k-points) on 32 vCPUs (AMD EPYC), summing to 2.8 h.", "PBEsol+U single point with band energies, 3 runs (38 atoms, 96 k-points, spin-polarised): from 94 s (bands at 15 k-points) to 3.8 min (bands at 177 k-points) on 16 vCPUs (AMD EPYC), summing to 7.5 min.", "PBEsol+U DFPT permittivity and Born charges with their ground state (38 atoms, 96 k-points, 384-point k-mesh for the field's response in a reduced basis, spin-polarised): 39 min on 32 vCPUs (Intel Xeon).", "r²SCAN+U single point, 18 runs (spin-polarised): from 27 min (114 atoms, 4 k-points) to 5.3 h (190 atoms, 9 k-points) on 32 vCPUs, summing to 30 h.", "Together these used 1626 vCPU-hours."]}}